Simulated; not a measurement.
{"formula": "Ta5Cr", "space_group": "C2/m", "property": "magnetic ordering temperature, exchange couplings and magnons", "method": {"name": "r²SCAN linear response, with a classical Monte Carlo", "program": "The DFT code and UppASD 6.0.2"}, "notes": ["The spins are turned slightly, with all the electrons free to relax, and the energy is mapped on E = −Σ J e·e over pairs of unit vectors, so a positive J favours parallel spins.", "The Curie–Weiss temperature is much rougher than an ordering temperature, and can have the wrong sign where couplings compete.", "A coupling's neighbours are the number of such pairs that an atom of its first site has, on average.", "The values leave out spin–orbit coupling.", "The remaining notes are on the crystal's structure and ground state.", "r²SCAN puts the magnetic metals Cr, Fe and Co too low in energy beside many of their compounds, so one that has been made can seem unstable, most of all where that element is among its competing phases."], "caution": "Some of these results are doubtful; see the notes after them.", "structure": {"cell": {"a": 10.291, "b": 3.207, "c": 6.517, "beta": 108.35}, "sites": [["Ta", "2a", 0, 0, 0], ["Ta", "4i", 0.3372, 0, 0.1804], ["Ta", "4i", 0.3432, 0, 0.6587], ["Cr", "2c", 0, 0, 0.5]], "relaxed_in": "r²SCAN", "starting_structure": "a calculated one from the Alexandria database"}, "values": {"neel_temperature_K": 42, "mean_field_temperature_K": 74, "curie_weiss_temperature_K": 51, "model_keeps_the_order": true, "magnon_bandwidth_meV": 147, "fastest_magnon_speed_km_per_s": 15, "mean_spins_with_what_they_induce_μB": {"Cr": 0.45}, "chief_couplings": [{"pair": "Cr–Cr", "distance_Å": 3.21, "neighbours": 2, "spins": "parallel", "J_meV": 7.39}, {"pair": "Cr–Cr", "distance_Å": 5.39, "neighbours": 4, "spins": "opposed", "J_meV": -0.22}, {"pair": "Cr–Cr", "distance_Å": 6.52, "neighbours": 2, "spins": "opposed", "J_meV": -0.25}, {"pair": "Cr–Cr", "distance_Å": 7.04, "neighbours": 4, "spins": "opposed", "J_meV": -0.29}, {"pair": "Cr–Cr", "distance_Å": 7.26, "neighbours": 4, "spins": "opposed", "J_meV": -0.18}, {"pair": "Cr–Cr", "distance_Å": 8.42, "neighbours": 4, "spins": "parallel", "J_meV": 0.35}, {"pair": "Cr–Cr", "distance_Å": 9.62, "neighbours": 2, "spins": "parallel", "J_meV": -0.45}, {"pair": "Cr–Cr", "distance_Å": 9.62, "neighbours": 4, "spins": "parallel", "J_meV": 0.01}]}, "ground_state": {"method": "r²SCAN", "program": "dft", "energy_above_hull_meV_per_atom": 78, "magnetic_order": "antiferromagnetic", "kind_of_order_is_decided_in_this_method": false}, "notes_on_the_results": {"notes": ["In this calculation it is a metal.", "All of one atom's couplings add up to: Cr +19.0 meV. In such a sum each counts as positive where it favours this order. The model fades them out between 12 and 24 Å, and each sum is of the faded ones, though the chief couplings are given whole. In the model, parallel spins lie 2.9 meV per spin above this order, with the structure held.", "In the model this order is stable against every small turn, so no spiral, canting or other order lies lower.", "Moments this small change their size as they turn, which the model leaves out, so the temperatures may be wrong by a factor of two or more.", "The magnons are from linear spin-wave theory without anisotropy. The long waves' speed in the slowest direction couldn't be settled. The higher magnons would be broadened by the electrons' spin flips. The model holds these small moments at a fixed size, so its magnons may be far off.", "The response is on a k-mesh of 450 points, with a smearing of 0.1 eV.", "A metal's distant couplings converge slowly. In our test on 142 metals of up to 16 atoms, by the force theorem, a k-mesh 1.5 times as fine, with the couplings faded out by 36 Å, changed the mean-field temperature by a median 1%. It changed those stiffnesses and magnon speeds that we would give as values by a median 3%, and one in ten by over 14%, and it reversed the order's stability against small turns in 9 of the metals.", "The remaining notes are on the crystal's structure and ground state.", "The magnetic order is undecided, since the lowest states are too close to rank with confidence. DFT often gives a metal weak moments that the real one lacks, so this one's may not be real."]}, "run_times": {"this_property": ["r²SCAN single point (12 atoms, 80 k-points, spin-polarised, light settings): 18 s on 4 vCPUs (AMD EPYC).", "r²SCAN single point with exchange couplings (12 atoms, 450 k-points, spin-polarised): 46 min on 16 vCPUs (Intel Xeon).", "UppASD, classical Heisenberg Monte Carlo temperature scan with the model's ground state and spin waves (2 spins and 562 couplings per cell, supercells of some thousands of spins): 5.1 min on 2 vCPUs (AMD EPYC).", "Together these used 13 vCPU-hours."]}}